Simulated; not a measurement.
{"formula": "PdPt6B3", "space_group": "P1", "property": "orbital make-up of the electronic states", "method": {"name": "r²SCAN, with Löwdin's projections of the states", "program": "our DFT code", "known_error": "In our tests on 61 crystals, our DFT code and VASP agreed within 0.05 eV on a centre and 1 point on a share nine times in ten, but another choice of orbitals often changes a share by 10 to 60% of itself, and typically moves a centre by 0.1 eV, or by 0.3 for an early metal's d and 0.7 for a metal's p."}, "notes": ["Our DFT code projects the states on free atoms' orbitals, made orthogonal by Löwdin's method, and our own script averages over energy, so counts and shares are approximate.", "A shell's centre is the mean energy of the middle 80% of its filled states, over all its element's atoms, and its marks are the means around their 10% and 90% points. Its count includes its share of the bonds, so a formally empty shell has one too.", "Energies are from the Fermi level, and states are counted down to −12 eV, or −17 for B 2p. A shell may have gaps between its marks, so its centre is a mean and needn't be a level. Weight in a distant band can pull a mark far out, and the centre too.", "Densities of states are of both spins, and are converged to about 5%, except beside narrow peaks and in dips. Those at the Fermi level are averaged over about 0.1 eV, so beside a steep edge they take in its tail.", "The rest of the states lies in shells that aren't named, such as most elements' outer s, or in no orbital, as between the atoms. Most metals' empty p shells aren't projected on, so their neighbours' counts and shares take in part of that weight.", "These states are calculated without spin–orbit coupling, which would split Pt 5d."], "values": {"filled_shells": {"Pd 4d": {"electrons_per_atom": 9.3, "centre_eV": -2.54, "lower_mark_eV": -5.2, "upper_mark_eV": -0.9}, "Pt 5d": {"electrons_per_atom": 8.9, "centre_eV": -3.85, "lower_mark_eV": -6.7, "upper_mark_eV": -1.3}, "B 2p": {"electrons_per_atom": 2.4, "centre_eV": -5.47, "lower_mark_eV": -7.6, "upper_mark_eV": -1.8}}, "states_at_the_fermi_level_per_eV_per_atom": 0.37, "mean_states_per_eV_per_atom_in_ranges_from_the_fermi_level": {"−1.5 to 0 eV": 0.7, "−0.3 to 0 eV": 0.38, "0 to 0.3 eV": 0.34, "0 to 1.5 eV": 0.29}, "shares_at_the_fermi_level_percent": {"Pt 5d": 54, "B 2p": 16, "Pd 4d": 11, "the rest": 19}, "states_at_the_fermi_level_per_eV_per_atom_of_its_element": {"Pd 4d": 0.42, "Pt 5d": 0.33, "B 2p": 0.2}}, "structure": {"cell": {"a": 5.497, "b": 5.531, "c": 5.692, "alpha": 66.34, "beta": 86.89, "gamma": 60.75}, "sites": [["Pd", "1a", 0, 0, 0], ["Pt", "1a", 0.024, 0.4153, 0.2048], ["Pt", "1a", 0.3149, 0.8055, 0.6121], ["Pt", "1a", 0.5091, 0.9255, 0.1542], ["Pt", "1a", 0.5218, 0.426, 0.1308], ["Pt", "1a", 0.5647, 0.1758, 0.6311], ["Pt", "1a", 0.9276, 0.5751, 0.6302], ["B", "1a", 0.3083, 0.3874, 0.8684], ["B", "1a", 0.6541, 0.724, 0.8835], ["B", "1a", 0.9392, 0.1989, 0.5875]], "relaxed_in": "r²SCAN", "starting_structure": "a calculated one from the Alexandria database"}, "ground_state": {"method": "r²SCAN", "program": "our DFT code", "energy_above_hull_meV_per_atom": 67, "magnetic_order": "none"}, "notes_on_the_results": {"notes": ["Within 1.5 eV of the Fermi level the density of states, per eV and atom and averaged over about 0.1 eV, is highest (1.18) at −1.30 eV. Within 1.5 eV of the Fermi level it is lowest (0.24) at +1.05 eV."]}, "run_times": {"this_property": ["Our DFT code, r²SCAN single point with density of states (10 atoms, 448 k-points, 2,730-point k-mesh for the density of states): 2.5 min on 16 vCPUs (AMD EPYC)."]}}